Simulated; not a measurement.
{"formula": "Mo3Si", "space_group": "Pm-3n", "property": "relaxed structure and ground state", "method": {"name": "PBE0", "program": "dft", "in_general": "The crystal is relaxed with density functional theory in a plane-wave PAW code, using PBE0, a hybrid functional with a quarter of exact exchange, with spin. DFT starts from a learned potential's guess (PET-MAD or PET-OMat) where that lies near the starting structure, and from the starting structure too where the guess goes far. A few collinear magnetic orders are tried wherever a moment survives, and the relaxation keeps the starting symmetry unless such an order lowers it. All this is at 0 K, for perfectly ordered crystals, without zero-point energy, spin–orbit coupling, a Hubbard U or long-range dispersion forces. Here r²SCAN relaxes each crystal first and searches its magnetic orders. PBE0 then relaxes it again on a coarser k-mesh, and its energy is corrected to the usual mesh by the change that r²SCAN shows between the two. In HSE06, where we tested it, that leaves an error of about 2 meV per atom in an insulator, and up to 20 in a metal. Where both functionals give a crystal no moments and a gap of over 0.15 eV, and r²SCAN shows that the coarser mesh displaces its structure, that is corrected in the same way."}, "notes": ["PBE0 began from r²SCAN's result, and ran on a coarser k-mesh. Its energy is corrected to the usual mesh by the change that r²SCAN shows between the two, which in a metal leaves it uncertain by 5 to 20 meV per atom."], "values": {"volume_Å3_per_atom": 14.3, "density_g_per_cm3": 9.17, "formation_energy_eV_per_atom": -0.338, "band_gap_eV": 0.0, "magnetic_order": "none"}, "structure": {"cell": {"a": 4.855}, "sites": [["Mo", "6c", 0.25, 0, 0.5], ["Si", "2a", 0, 0, 0]], "relaxed_in": "PBE0", "starting_structure": "a measured one from the Crystallography Open Database", "before_relaxation": {"space_group": "Pm-3n", "cell": {"a": 4.889}, "sites": [["Mo", "6c", 0.25, 0, 0.5], ["Si", "2a", 0, 0, 0]]}}, "measured": ["Measured at an unlisted temperature: a = 4.889 Å (Dopovidi Akademii Nauk Ukrains'koi RSR, Seriya A: Fiziko-Tekhnichni ta Matematichni Nauki, page 553, 1970; COD 1539541). The relaxed volume is 2.1% smaller."], "notes_on_the_results": {"notes": ["Relaxed Mo₃Si: space group Pm-3n, 8 atoms in the primitive cell, 14.30 Å³ per atom, 9.17 g/cm³", "Neighbours: Mo has 10 Mo (2 at 2.43 and 8 at 2.97 Å) and 4 Si at 2.71 Å. Si has 12 Mo at 2.71 Å [icosahedron].", "Formation energy: −0.338 eV per atom, from bcc Mo (space group Im-3m) and Si (space group Fd-3m).", "Magnetism: no moments. No lower state with moments came from a search in r²SCAN, or from a start with high spins in PBE0.", "r²SCAN had relaxed the crystal to 14.57 Å³ per atom.", "Band gap (PBE0): none, so it is a metal."]}, "run_times": {"this_calculation": ["r²SCAN single point, 7 runs (8 atoms): from 3 s (5×5×5 k-mesh, spin-polarised) to 15 s (686 k-points) on 4 vCPUs, summing to 51 s.", "r²SCAN relaxation (8 atoms, 500 k-points, 5 steps): 11 s on 4 vCPUs (Intel Xeon Platinum 8124M).", "PBE0 single point, 3 runs (8 atoms, 5×5×5 k-mesh): from 16 s to 64 s (spin-polarised) on 16 vCPUs, summing to 2.1 min.", "PBE0 relaxation (8 atoms, 5×5×5 k-mesh, 5 steps): 84 s on 16 vCPUs (AMD EPYC).", "Together these used 60 vCPU-minutes."]}}